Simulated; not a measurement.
{"formula": "HgGa4As4S", "space_group": "R3m", "property": "quasiparticle band gap", "method": {"name": "G₀W₀ from r²SCAN, without phonons or spin–orbit coupling, but for the values that name the coupling", "program": "dft", "known_error": "In our tests on 16 semiconductors with heavy atoms, none an oxide, G₀W₀ from r²SCAN missed the measured band gap by 0.2 eV on average without spin–orbit coupling, and by 0.13 with it."}, "notes": ["For the gap with spin–orbit coupling, each band edge is moved as the coupling moves it in r²SCAN.", "The DFT code gives the quasiparticle levels, and our own scripts extrapolate them in plane waves and k-points and interpolate them onto a denser mesh of k-points."], "structure": {"cell": {"a": 4.024, "c": 49.834}, "sites": [["Hg", "3a", 0, 0, 0], ["Ga", "3a", 0, 0, 0.1982], ["Ga", "3a", 0, 0, 0.4004], ["Ga", "3a", 0, 0, 0.5968], ["Ga", "3a", 0, 0, 0.7993], ["As", "3a", 0, 0, 0.0511], ["As", "3a", 0, 0, 0.2475], ["As", "3a", 0, 0, 0.4497], ["As", "3a", 0, 0, 0.8486], ["S", "3a", 0, 0, 0.6426]], "relaxed_in": "r²SCAN", "starting_structure": "a calculated one, made by putting other elements into a structure from the Materials Project or the Crystallography Open Database and relaxing it with the learned potential PET-OMat"}, "values": {"band_gap_eV": 1.09, "gap_type": "direct", "valence_top_at": "Γ", "conduction_bottom_at": "Γ", "least_direct_gap_eV": 1.09, "numerical_error_eV": 0.06, "quasiparticle_weight_at_valence_top": 0.76, "quasiparticle_weight_at_conduction_bottom": 0.77, "gap_between_the_same_states_in_r²SCAN_eV": 0.68, "gap_between_the_same_states_with_bare_exchange_eV": 5.7, "band_gap_with_spin_orbit_eV": 1.0, "least_direct_gap_with_spin_orbit_eV": 1.0}, "ground_state": {"method": "r²SCAN", "program": "dft", "energy_above_hull_meV_per_atom": 13, "band_gap_eV": 0.68, "band_gap_with_spin_orbit_eV": 0.59, "magnetic_order": "none"}, "notes_on_the_results": {"notes": ["On 49 k-points, with the screening and the empty bands cut off at 100 eV, G₀W₀'s gap is an unconverged 1.16 eV. Extrapolating the mesh, from 25 and 49 points, changes that by +0.02 eV. Extrapolating the basis, by runs with harder PAW files and cutoffs of up to 260 eV on a coarser mesh, and by a remainder that is fitted to higher cutoffs in small cells, changes it by −0.09 eV. The numerical error is about ±0.06 eV, mostly from the basis."]}, "run_times": {"this_property": ["G₀W₀@r²SCAN quasiparticle energies with their ground state, 4 runs (10 atoms): from 6 s (4 k-points, 598 bands, 100 eV screening cutoff) to 33 s (4 k-points, 1,206 bands, 165 eV screening cutoff) on 4 vCPUs (AMD EPYC), summing to 99 s.", "G₀W₀@r²SCAN quasiparticle energies with their ground state, 2 runs (10 atoms): 25 s (49 k-points, 598 bands, 100 eV screening cutoff) and 29 s (4 k-points, 2,302 bands, 260 eV screening cutoff) on 16 vCPUs (AMD EPYC).", "r²SCAN single point with band energies (10 atoms, 121 k-points, bands at 7 k-points): 11 s on 4 vCPUs (Intel Xeon Platinum 8488C).", "r²SCAN+SOC single point with band energies (10 atoms, 100 k-points, with a search for the band edges over many further k-points): 23 s on 16 vCPUs (AMD EPYC).", "Together these used 28 vCPU-minutes."]}}